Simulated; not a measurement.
{"formula": "GaTaO4", "space_group": "C2/m", "property": "lattice thermal conductivity", "of": {"temperature_K": 300}, "method": {"name": "the phonons' Boltzmann equation with three-phonon, four-phonon and isotope scattering, and wave-like tunnelling between branches, on forces from r²SCAN", "program": "The DFT code, phono3py 4.13 and FourPhonon 1.3, with our own scripts for the force constants", "known_error": "In our test of r²SCAN near 300 K on 44 crystals that are bonded in three dimensions, it lay typically 13% above single crystals' measured values and 50% above polycrystals', and one in ten was off by a factor of 2."}, "notes": ["The crystal is taken as perfectly ordered, and any mixing of its elements on one kind of site, as in a solid solution, would usually lower the conductivity, and greatly if their masses differ widely.", "The conductivity is a mean over directions, for the perfect lattice as it is at 0 K, whether or not that survives to this temperature.", "The force constants were fitted to the forces in 118 randomly displaced supercells, with Born charges found by perturbation theory with r²SCAN.", "The strongest bonds set the cubic forces' share, which says little of a loosely held atom.", "The carriers' medians are weighted by the heat that each mode carries, and that of the free path needn't be the product of the other two. These medians follow whichever modes still carry the heat, so more scattering can raise them.", "Branches are counted from the lowest at each wavevector.", "The phonons' mesh has 910 wavevectors, and a listed mode's share of the heat is that of all its equivalent wavevectors together. The modes nearest Γ also stand for the longer waves that the mesh misses, so their shares, and those of the lowest frequencies, depend on the mesh.", "Tunnelling between branches is in the conductivity, and is left out of the shares of the heat and of the medians.", "Wavevectors q are in the reciprocal axes of the conventional cell.", "The values leave out spin–orbit coupling.", "The remaining notes are on the crystal's structure and ground state.", "In a wide-gap oxide of Ti, V, Nb, Ta, Mo or W, the gap in r²SCAN is typically 0 to 15% below the measured edge of absorption, by our tests."], "caution": "The crystal's structure or ground state is in some doubt; see the notes after the results.", "values": {"conductivity_W_per_m_K": 9.0, "conductivity_by_axis_W_per_m_K": {"a": 7.2, "b": 12, "c": 8.1}, "principal_conductivities_W_per_m_K": [7.1, 8.4, 12], "isotopically_pure_conductivity_W_per_m_K": 9.0, "conductivity_in_100_nm_grains_W_per_m_K": 4.9, "conductivity_by_axis_within_one_100_nm_grain_W_per_m_K": {"a": 3.6, "b": 7.1, "c": 3.8}, "frequency_below_which_heat_is_carried_in_100_nm_grains_cm-1": {"50%": 89, "90%": 300}, "percent_of_heat_by_the_lowest_three_branches_in_100_nm_grains": 62, "lattice_thermal_diffusivity_mm2_per_s": 3.6, "isochoric_heat_capacity_MJ_per_m3_K": 2.48, "heat_carriers": {"median_free_path_nm": 67, "median_speed_km_per_s": 2.9, "median_lifetime_ps": 17, "percent_of_heat_capacity_that_carries_half_the_heat": 0.52}, "frequency_below_which_heat_is_carried_cm-1": {"50%": 54, "90%": 184}, "percent_of_heat_by_frequency_cm-1": {"0 to 50": 46, "50 to 100": 32, "100 to 150": 9, "150 to 200": 4, "200 to 250": 2, "250 to 300": 2, "300 to 350": 1, "over 350": 4}, "percent_of_heat_by_branch": {"1": 40, "2": 23, "3": 16, "4": 5, "5": 3, "6": 1, "7 to 36": 12}, "modes_that_carry_the_most_heat": [{"branch": 1, "at": "q = (1/5, 0, 0)", "equivalent_wavevectors": 2, "frequency_cm-1": 16, "speed_km_per_s": 2.8, "lifetime_ps": 700, "percent_of_heat": 5.6}, {"branch": 1, "at": "q = (0, 1/13, 0)", "equivalent_wavevectors": 2, "frequency_cm-1": 19, "speed_km_per_s": 2.8, "lifetime_ps": 390, "percent_of_heat": 4.0}, {"branch": 2, "at": "q = (0, 1/13, 0)", "equivalent_wavevectors": 2, "frequency_cm-1": 21, "speed_km_per_s": 3.2, "lifetime_ps": 270, "percent_of_heat": 3.8}, {"branch": 2, "at": "q = (0, 0, 1/7)", "equivalent_wavevectors": 2, "frequency_cm-1": 24, "speed_km_per_s": 2.9, "lifetime_ps": 280, "percent_of_heat": 3.5}, {"branch": 1, "at": "q = (1/5, 0, −1/7)", "equivalent_wavevectors": 2, "frequency_cm-1": 24, "speed_km_per_s": 3.0, "lifetime_ps": 270, "percent_of_heat": 3.3}, {"branch": 1, "at": "q = (0, 1/13, 1/7)", "equivalent_wavevectors": 4, "frequency_cm-1": 30, "speed_km_per_s": 2.9, "lifetime_ps": 140, "percent_of_heat": 2.7}, {"branch": 1, "at": "q = (0, 0, 1/7)", "equivalent_wavevectors": 2, "frequency_cm-1": 22, "speed_km_per_s": 2.8, "lifetime_ps": 230, "percent_of_heat": 2.5}, {"branch": 3, "at": "q = (1/5, 1/13, 0)", "equivalent_wavevectors": 4, "frequency_cm-1": 55, "speed_km_per_s": 6.2, "lifetime_ps": 17, "percent_of_heat": 1.5}], "heat_capacity_weighted_anharmonic_linewidth_percent_of_frequency": 2.3, "cubic_forces_at_classical_thermal_displacements_percent_of_harmonic": 13, "four_phonon_percent_of_heat_carrying_phonons_scattering": 6, "tunnelling_percent_of_conductivity": 5}, "structure": {"cell": {"a": 12.488, "b": 3.803, "c": 6.599, "beta": 107.87}, "sites": [["Ga", "4i", 0.1964, 0, 0.3129], ["Ta", "4i", 0.1045, 0, 0.7286], ["O", "4i", 0.0548, 0, 0.3678], ["O", "4i", 0.1382, 0, 0.0154], ["O", "4i", 0.2583, 0, 0.6459], ["O", "4i", 0.3632, 0, 0.2989]], "relaxed_in": "r²SCAN", "starting_structure": "a calculated one from the Open Quantum Materials Database"}, "ground_state": {"method": "r²SCAN", "program": "dft", "energy_above_hull_meV_per_atom": 11, "magnetic_order": "none"}, "notes_on_the_results": {"notes": ["The direction of the lowest principal value lies 13° from a.", "The conductivity would be 6% higher without four-phonon scattering, and unchanged in the relaxation-time approximation.", "Our own correction for the longest sound waves, which phono3py's mesh samples poorly, gives 15% of the conductivity.", "The grains' walls are taken to scatter every phonon. The conductivity in grains includes 0.43 W/(m K) of tunnelling, which was calculated again with the walls' scattering added to the modes' widths. The values by axis within one grain include tunnelling.", "Tunnelling isn't calculated again for the mean values without four-phonon scattering and with one isotope of each element, but is held at 0.42 W/(m K).", "By the fitted force constants, the lowest optical mode at Γ is 89 cm⁻¹, moving the atoms mostly along b, with 90% of its kinetic energy on Ta; and the lowest mode of the waves that double the cell, at q = (0, 0, 1/2), is 56 cm⁻¹, moving the atoms mostly along a, with 58% of its kinetic energy on Ta, 26% on Ga and 17% on O. A mode can be low because its atoms are heavy, so these shares needn't show which atom is held most loosely.", "A separate calculation of its harmonic spectrum, by frozen waves, found no imaginary mode at its own wavevectors.", "The remaining notes are on the crystal's structure and ground state.", "The crystal lies 11 meV per atom above another structure of this formula, one built by analogy with a form of InTaO₄, in space group P2/c."]}, "run_times": {"this_property": ["Drawing of randomly displaced supercells: 2 s on 4 vCPUs (AMD EPYC).", "r²SCAN single point, 92 runs: from 11 s (36 atoms, 2×2×2 k-mesh) to 26 s (48 atoms, 8 k-points) on 4 vCPUs, summing to 26 min.", "r²SCAN single point, 30 runs (60 atoms): from 8 s (2×2×2 k-mesh) to 13 s (12 k-points) on 16 vCPUs (AMD EPYC), summing to 4.8 min.", "r²SCAN DFPT permittivity and Born charges with their ground state (12 atoms, 72 k-points, further k-points of its own for the field's response): 10 s on 16 vCPUs (AMD EPYC).", "phono3py and FourPhonon, phonon Boltzmann transport with three-phonon scattering and randomly sampled four-phonon processes, after a fit of force constants to given forces (12 atoms, 910 three-phonon q-points): 7.3 min on 16 vCPUs (AMD EPYC).", "Together these used 5.0 vCPU-hours."]}}